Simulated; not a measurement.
{"formula": "RbPaSnS4", "space_group": "Imma", "property": "band gap", "method": {"name": "HSE06, without phonons or spin–orbit coupling, but for the values that name the coupling", "program": "dft", "known_error": "In our three tests on gaps that end in an empty f level, HSE06 without spin–orbit coupling lay 0 to 1.1 eV above the measured optical gap."}, "notes": ["The change that spin–orbit coupling makes to the gap is from HSE06 made self-consistent with it.", "Coordinates of k are in the reciprocal axes of the conventional cell.", "The remaining notes are on the crystal's structure and ground state.", "Few compounds of Pa have been made, so a missing competing phase is likelier than usual."], "caution": "The crystal's structure or ground state is in some doubt; see the notes after the results.", "structure": {"cell": {"a": 8.367, "b": 9.599, "c": 10.324}, "sites": [["Rb", "4e", 0, 0.25, 0.6923], ["Pa", "4c", 0.25, 0.25, 0.25], ["Sn", "4a", 0, 0, 0], ["S", "8h", 0, 0.0736, 0.2675], ["S", "8i", 0.2077, 0.25, 0.0031]], "relaxed_in": "r²SCAN+rVV10", "starting_structure": "a calculated one from the Alexandria database"}, "values": {"band_gap_eV": 1.42, "gap_type": "indirect", "valence_top_at": "zone-boundary point k = (0, 0, 1)", "conduction_bottom_at": "Γ", "least_direct_gap_eV": 1.64, "least_direct_gap_at": "zone-boundary point k = (0, 0, 1)", "band_gap_with_spin_orbit_eV": 1.34, "least_direct_gap_with_spin_orbit_eV": 1.45}, "ground_state": {"method": "r²SCAN+rVV10", "program": "dft", "energy_above_hull_meV_per_atom": 99, "band_gap_eV": 0.9, "band_gap_with_spin_orbit_eV": 0.65, "magnetic_order": "none"}, "notes_on_the_results": {"notes": ["The remaining notes are on the crystal's structure and ground state.", "The crystal's relaxation moved far from the starting structure."]}, "run_times": {"this_property": ["HSE06 single point with band energies (14 atoms, 45 k-points, bands at 5 k-points): 3.2 min on 16 vCPUs (Intel Xeon).", "HSE06 single point (14 atoms, 2×2×2 k-mesh): 39 s on 16 vCPUs (Intel Xeon).", "HSE06+SOC single point (14 atoms, 2×2×2 k-mesh): 4.0 min on 16 vCPUs (Intel Xeon).", "Together these used 2.1 vCPU-hours."]}}